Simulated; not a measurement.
{"material": "amorphous Al₁O₀.₆N₀.₆ on 4H-SiC", "family": "amorphous insulators on GaN and silicon carbide", "design": {"channel": "4H-SiC", "host": "Al", "guest": null, "share": 0.1, "nitrogen": 0.5}, "what": "one periodic stack of amorphous Al₁O₀.₆N₀.₆ and 4H-SiC(0001), with two interfaces", "formula": "Al57C120H24N39O39Si120", "method": "Quenched from the melt with the learned potential PET-MAD, and partly relaxed in r²SCAN with the channel's inner planes held. The barriers use this stack's line-up, HSE06 edges for the channel, and dielectric-dependent PBE0 edges for the vibrating glass. The channel is two mirrored halves, whose backs are capped with hydrogen and face each other across a gap.", "check_against_measurements": {"summary": "Barriers for holes were compared with 18 photoemission values from three groups, mostly of simple oxides on GaN. A change of insulator within one group's values was 0.63 eV off, against 1.03 eV for predicting no change, but among the metal oxides alone it was hardly better than predicting no change. Barriers for electrons failed the same check (1.6 eV off, no better than no change), and oxynitrides, the interface's own dipole and the other properties are unchecked.", "properties": {"barrier for holes": {"bar": "missed, with an error in a change of 0.63 eV, where 0.5 was allowed and predicting no change gives 1.03", "least_change_taken_as_resolved": "0.65 eV"}}, "failed": {"barrier for electrons": "an error in a change of 1.63 eV, against a bar of 0.50 and 1.60 for predicting no change"}}, "known_limit": "Against 12 measured cases on GaN and SiC, ten of this method's conduction edges were within about 0.8 eV, as often high as low. MgO's was about 3 eV too low, and that of an oxide of Al and Ti 1.5 eV too high. So a change in the barrier for electrons between insulators was no better than predicting none.", "caveats": ["By our own rule, a cell is partly crystallised if its cations' strongest Bragg peak is over half a perfect crystal's. Glassy ones have 0.15 to 0.4 of it, and some lie between.", "The hybrid's gaps of these glasses can miss those of real films by about 2 eV either way. Silica's is 9.9 eV against a measured 8.9 (Afanas'ev and Stesmans, 2000), and MgO's barriers on GaN are 2.3 eV for holes and 0.1 for electrons, against a measured 1.2 and 2.8 (Supardan and colleagues, 2019)."], "against_photoemission": "This very pair wasn't compared. In the check's Al₂O₃ on 4H-SiC, the insulator's conduction edge over the channel's valence edge is 0.82 eV below one group's measured value, and the barrier for holes is 0.71 eV above one group's measured value. Nitrogen moves the valence edge, and this design may miss by another amount.", "quench_ps": 13.8, "partly_crystallised": false, "strongest_bragg_peak_of_the_cations": 0.285, "barriers_ev": {"electrons": 0.815, "holes": 0.748}, "r2scan_gap_at_one_k_point_ev": 2.172, "largest_force_left_ev_angstrom": 0.153, "structure_from_learned_potential": {"lattice_angstrom": [[9.228, 5.328, 0.0], [-9.228, 5.328, 0.0], [0.0, 0.0, 45.002]], "sites_fractional": [["Si", 0.0017, 0.5114, 0.6094], ["Si", 0.1675, 0.8419, 0.6095], ["Si", 0.0017, 0.0084, 0.6107], ["Si", 0.1674, 0.3411, 0.6116], ["Si", 0.3314, 0.6757, 0.607], ["Si", 0.3385, 0.1726, 0.6103], ["Si", 0.4983, 0.5055, 0.6093], ["Si", 0.6669, 0.8382, 0.6106], ["Si", 0.5044, 0.0055, 0.6054], ["Si", 0.6718, 0.3397, 0.6088], ["Si", 0.8326, 0.6754, 0.611], ["Si", 0.8333, 0.1707, 0.6092], ["C", 0.1659, 0.6746, 0.5942], ["C", 0.3345, 0.0048, 0.5944], ["C", 0.1698, 0.1746, 0.5967], ["C", 0.3318, 0.5055, 0.5959], ["C", 0.502, 0.8366, 0.5939], ["C", 0.5034, 0.3404, 0.5959], ["C", 0.6654, 0.671, 0.596], ["C", 0.8336, 0.0037, 0.5956], ["C", 0.67, 0.1739, 0.5941], ["C", 0.8341, 0.508, 0.5954], ["C", 0.0001, 0.8401, 0.5959], ["C", 0.0014, 0.34, 0.596], ["Si", 0.1661, 0.668, 0.5527], ["Si", 0.3326, 0.0005, 0.5528], ["Si", 0.1668, 0.168, 0.554], ["Si", 0.3325, 0.5002, 0.5533], ["Si", 0.5007, 0.8334, 0.5524], ["Si", 0.5007, 0.3346, 0.5534], ["Si", 0.6667, 0.6675, 0.5536], ["Si", 0.8335, 0.0003, 0.5535], ["Si", 0.6678, 0.1684, 0.5525], ["Si", 0.8334, 0.5016, 0.5533], ["Si", 0.9998, 0.8344, 0.5536], ["Si", 0.0005, 0.3343, 0.5537], ["C", 0.1667, 0.5, 0.5391], ["C", 0.3333, 0.8333, 0.5391], ["C", 0.1667, 1.0, 0.5391], ["C", 0.3333, 0.3333, 0.5391], ["C", 0.5, 0.6667, 0.5391], ["C", 0.5, 0.1667, 0.5391], ["C", 0.6667, 0.5, 0.5391], ["C", 0.8333, 0.8333, 0.5391], ["C", 0.6667, 1.0, 0.5391], ["C", 0.8333, 0.3333, 0.5391], ["C", 0.0, 0.6667, 0.5391], ["C", 0.0, 0.1667, 0.5391], ["Si", 0.1667, 0.5, 0.4971], ["Si", 0.3333, 0.8333, 0.4971], ["Si", 0.1667, 1.0, 0.4971], ["Si", 0.3333, 0.3333, 0.4971], ["Si", 0.5, 0.6667, 0.4971], ["Si", 0.5, 0.1667, 0.4971], ["Si", 0.6667, 0.5, 0.4971], ["Si", 0.8333, 0.8333, 0.4971], ["Si", 0.6667, 1.0, 0.4971], ["Si", 0.8333, 0.3333, 0.4971], ["Si", 0.0, 0.6667, 0.4971], ["Si", 0.0, 0.1667, 0.4971], ["C", 0.1667, 0.6667, 0.483], ["C", 0.3333, 0.0, 0.483], ["C", 0.1667, 0.1667, 0.483], ["C", 0.3333, 0.5, 0.483], ["C", 0.5, 0.8333, 0.483], ["C", 0.5, 0.3333, 0.483], ["C", 0.6667, 0.6667, 0.483], ["C", 0.8333, 0.0, 0.483], ["C", 0.6667, 0.1667, 0.483], ["C", 0.8333, 0.5, 0.483], ["C", 0.0, 0.8333, 0.483], ["C", 0.0, 0.3333, 0.483], ["Si", 0.1667, 0.6667, 0.4411], ["Si", 0.3333, 0.0, 0.4411], ["Si", 0.1667, 0.1667, 0.4411], ["Si", 0.3333, 0.5, 0.4411], ["Si", 0.5, 0.8333, 0.4411], ["Si", 0.5, 0.3333, 0.4411], ["Si", 0.6667, 0.6667, 0.4411], ["Si", 0.8333, 0.0, 0.4411], ["Si", 0.6667, 0.1667, 0.4411], ["Si", 0.8333, 0.5, 0.4411], ["Si", 0.0, 0.8333, 0.4411], ["Si", 0.0, 0.3333, 0.4411], ["C", 1.0, 0.5, 0.4272], ["C", 0.1667, 0.8333, 0.4272], ["C", 0.0, 0.0, 0.4272], ["C", 0.1667, 0.3333, 0.4272], ["C", 0.3333, 0.6667, 0.4272], ["C", 0.3333, 0.1667, 0.4272], ["C", 0.5, 0.5, 0.4272], ["C", 0.6667, 0.8333, 0.4272], ["C", 0.5, 1.0, 0.4272], ["C", 0.6667, 0.3333, 0.4272], ["C", 0.8333, 0.6667, 0.4272], ["C", 0.8333, 0.1667, 0.4272], ["Si", 1.0, 0.5, 0.3852], ["Si", 0.1667, 0.8333, 0.3852], ["Si", 0.0, 0.0, 0.3852], ["Si", 0.1667, 0.3333, 0.3852], ["Si", 0.3333, 0.6667, 0.3852], ["Si", 0.3333, 0.1667, 0.3852], ["Si", 0.5, 0.5, 0.3852], ["Si", 0.6667, 0.8333, 0.3852], ["Si", 0.5, 1.0, 0.3852], ["Si", 0.6667, 0.3333, 0.3852], ["Si", 0.8333, 0.6667, 0.3852], ["Si", 0.8333, 0.1667, 0.3852], ["C", 0.1667, 0.6667, 0.3711], ["C", 0.3333, 0.0, 0.3711], ["C", 0.1667, 0.1667, 0.3711], ["C", 0.3333, 0.5, 0.3711], ["C", 0.5, 0.8333, 0.3711], ["C", 0.5, 0.3333, 0.3711], ["C", 0.6667, 0.6667, 0.3711], ["C", 0.8333, 0.0, 0.3711], ["C", 0.6667, 0.1667, 0.3711], ["C", 0.8333, 0.5, 0.3711], ["C", 0.0, 0.8333, 0.3711], ["C", 0.0, 0.3333, 0.3711], ["H", 0.1667, 0.6667, 0.3474], ["H", 0.3333, 0.0, 0.3474], ["H", 0.1667, 0.1667, 0.3474], ["H", 0.3333, 0.5, 0.3474], ["H", 0.5, 0.8333, 0.3474], ["H", 0.5, 0.3333, 0.3474], ["H", 0.6667, 0.6667, 0.3474], ["H", 0.8333, 0.0, 0.3474], ["H", 0.6667, 0.1667, 0.3474], ["H", 0.8333, 0.5, 0.3474], ["H", 0.0, 0.8333, 0.3474], ["H", 0.0, 0.3333, 0.3474], ["Si", 0.0055, 0.5011, 0.9984], ["Si", 0.1623, 0.8328, 0.0012], ["Si", 0.9962, 0.9931, 0.0012], ["Si", 0.1679, 0.3324, 0.0], ["Si", 0.3322, 0.6703, 0.9991], ["Si", 0.3385, 0.1655, 0.9996], ["Si", 0.5012, 0.4987, 0.0001], ["Si", 0.6676, 0.8321, 0.0014], ["Si", 0.4978, 0.9951, 0.9993], ["Si", 0.6723, 0.3333, 0.9993], ["Si", 0.8307, 0.6622, 0.9981], ["Si", 0.8369, 0.1671, 0.0017], ["C", 0.1668, 0.6673, 0.0143], ["C", 0.3345, 0.0, 0.0141], ["C", 0.1679, 0.1631, 0.0126], ["C", 0.3344, 0.5008, 0.0129], ["C", 0.5011, 0.8324, 0.014], ["C", 0.5032, 0.3328, 0.0136], ["C", 0.6655, 0.6645, 0.0139], ["C", 0.8334, 0.999, 0.0148], ["C", 0.6669, 0.1642, 0.0132], ["C", 0.8363, 0.4994, 0.013], ["C", 0.9946, 0.8289, 0.0143], ["C", 0.003, 0.3331, 0.0147], ["Si", 0.1664, 0.6663, 0.0558], ["Si", 0.3339, 0.0005, 0.056], ["Si", 0.1671, 0.166, 0.0557], ["Si", 0.3335, 0.5005, 0.0556], ["Si", 0.4998, 0.8331, 0.056], ["Si", 0.5009, 0.3333, 0.0559], ["Si", 0.6662, 0.6659, 0.056], ["Si", 0.8333, 0.9999, 0.0566], ["Si", 0.6665, 0.1664, 0.0558], ["Si", 0.8341, 0.5001, 0.0553], ["Si", 0.9985, 0.832, 0.0561], ["Si", 0.0008, 0.3339, 0.0562], ["C", 0.1667, 0.5, 0.0698], ["C", 0.3333, 0.8333, 0.0698], ["C", 0.1667, 1.0, 0.0698], ["C", 0.3333, 0.3333, 0.0698], ["C", 0.5, 0.6667, 0.0698], ["C", 0.5, 0.1667, 0.0698], ["C", 0.6667, 0.5, 0.0698], ["C", 0.8333, 0.8333, 0.0698], ["C", 0.6667, 1.0, 0.0698], ["C", 0.8333, 0.3333, 0.0698], ["C", 0.0, 0.6667, 0.0698], ["C", 0.0, 0.1667, 0.0698], ["Si", 0.1667, 0.5, 0.1119], ["Si", 0.3333, 0.8333, 0.1119], ["Si", 0.1667, 1.0, 0.1119], ["Si", 0.3333, 0.3333, 0.1119], ["Si", 0.5, 0.6667, 0.1119], ["Si", 0.5, 0.1667, 0.1119], ["Si", 0.6667, 0.5, 0.1119], ["Si", 0.8333, 0.8333, 0.1119], ["Si", 0.6667, 1.0, 0.1119], ["Si", 0.8333, 0.3333, 0.1119], ["Si", 0.0, 0.6667, 0.1119], ["Si", 0.0, 0.1667, 0.1119], ["C", 0.1667, 0.6667, 0.1259], ["C", 0.3333, 0.0, 0.1259], ["C", 0.1667, 0.1667, 0.1259], ["C", 0.3333, 0.5, 0.1259], ["C", 0.5, 0.8333, 0.1259], ["C", 0.5, 0.3333, 0.1259], ["C", 0.6667, 0.6667, 0.1259], ["C", 0.8333, 0.0, 0.1259], ["C", 0.6667, 0.1667, 0.1259], ["C", 0.8333, 0.5, 0.1259], ["C", 0.0, 0.8333, 0.1259], ["C", 0.0, 0.3333, 0.1259], ["Si", 0.1667, 0.6667, 0.1679], ["Si", 0.3333, 0.0, 0.1679], ["Si", 0.1667, 0.1667, 0.1679], ["Si", 0.3333, 0.5, 0.1679], ["Si", 0.5, 0.8333, 0.1679], ["Si", 0.5, 0.3333, 0.1679], ["Si", 0.6667, 0.6667, 0.1679], ["Si", 0.8333, 0.0, 0.1679], ["Si", 0.6667, 0.1667, 0.1679], ["Si", 0.8333, 0.5, 0.1679], ["Si", 0.0, 0.8333, 0.1679], ["Si", 0.0, 0.3333, 0.1679], ["C", 1.0, 0.5, 0.1817], ["C", 0.1667, 0.8333, 0.1817], ["C", 0.0, 0.0, 0.1817], ["C", 0.1667, 0.3333, 0.1817], ["C", 0.3333, 0.6667, 0.1817], ["C", 0.3333, 0.1667, 0.1817], ["C", 0.5, 0.5, 0.1817], ["C", 0.6667, 0.8333, 0.1817], ["C", 0.5, 1.0, 0.1817], ["C", 0.6667, 0.3333, 0.1817], ["C", 0.8333, 0.6667, 0.1817], ["C", 0.8333, 0.1667, 0.1817], ["Si", 1.0, 0.5, 0.2238], ["Si", 0.1667, 0.8333, 0.2238], ["Si", 0.0, 0.0, 0.2238], ["Si", 0.1667, 0.3333, 0.2238], ["Si", 0.3333, 0.6667, 0.2238], ["Si", 0.3333, 0.1667, 0.2238], ["Si", 0.5, 0.5, 0.2238], ["Si", 0.6667, 0.8333, 0.2238], ["Si", 0.5, 1.0, 0.2238], ["Si", 0.6667, 0.3333, 0.2238], ["Si", 0.8333, 0.6667, 0.2238], ["Si", 0.8333, 0.1667, 0.2238], ["C", 0.1667, 0.6667, 0.2378], ["C", 0.3333, 0.0, 0.2378], ["C", 0.1667, 0.1667, 0.2378], ["C", 0.3333, 0.5, 0.2378], ["C", 0.5, 0.8333, 0.2378], ["C", 0.5, 0.3333, 0.2378], ["C", 0.6667, 0.6667, 0.2378], ["C", 0.8333, 0.0, 0.2378], ["C", 0.6667, 0.1667, 0.2378], ["C", 0.8333, 0.5, 0.2378], ["C", 0.0, 0.8333, 0.2378], ["C", 0.0, 0.3333, 0.2378], ["H", 0.1667, 0.6667, 0.2616], ["H", 0.3333, 0.0, 0.2616], ["H", 0.1667, 0.1667, 0.2616], ["H", 0.3333, 0.5, 0.2616], ["H", 0.5, 0.8333, 0.2616], ["H", 0.5, 0.3333, 0.2616], ["H", 0.6667, 0.6667, 0.2616], ["H", 0.8333, 0.0, 0.2616], ["H", 0.6667, 0.1667, 0.2616], ["H", 0.8333, 0.5, 0.2616], ["H", 0.0, 0.8333, 0.2616], ["H", 0.0, 0.3333, 0.2616], ["O", 0.6011, 0.4395, 0.9074], ["O", 0.3252, 0.0324, 0.7257], ["N", 0.6786, 0.3294, 0.9598], ["O", 0.859, 0.2834, 0.9096], ["Al", 0.8666, 0.1892, 0.7182], ["Al", 0.8531, 0.3363, 0.946], ["Al", 0.7065, 0.2207, 0.8849], ["Al", 0.99, 0.351, 0.6616], ["O", 0.0877, 0.7584, 0.8341], ["N", 0.3558, 0.1704, 0.6476], ["N", 0.4856, 0.8762, 0.7428], ["Al", 0.6259, 0.4378, 0.7344], ["Al", 0.7049, 0.196, 0.6734], ["N", 0.8954, 0.345, 0.6968], ["O", 0.7756, 0.3473, 0.8578], ["Al", 0.7295, 0.7331, 0.7769], ["Al", 0.0014, 0.5222, 0.7167], ["Al", 0.4582, 0.2798, 0.8914], ["N", 0.2273, 0.5165, 0.9049], ["N", 0.0146, 0.4878, 0.9609], ["O", 0.1565, 0.8456, 0.9659], ["O", 0.9625, 0.1666, 0.8045], ["N", 0.4388, 0.3515, 0.7548], ["Al", 0.0044, 0.8499, 0.6647], ["O", 0.3226, 0.3129, 0.9068], ["Al", 0.8021, 0.5128, 0.668], ["N", 0.1052, 0.2593, 0.8594], ["N", 0.5288, 0.1584, 0.9044], ["N", 0.7966, 0.9201, 0.7568], ["Al", 0.1819, 0.5079, 0.9432], ["Al", 0.753, 0.7813, 0.8694], ["O", 0.515, 0.7991, 0.9076], ["O", 0.6425, 0.0047, 0.8023], ["O", 0.4952, 0.0264, 0.8506], ["N", 0.5461, 0.3332, 0.8199], ["O", 0.1176, 0.8122, 0.7632], ["Al", 0.3029, 0.2006, 0.731], ["N", 0.9979, 0.0102, 0.6496], ["N", 0.6298, 0.4859, 0.6926], ["Al", 0.4488, 0.6821, 0.8281], ["O", 0.5116, 0.0029, 0.6418], ["N", 0.6539, 0.2922, 0.7514], ["Al", 0.3766, 0.0004, 0.8836], ["O", 0.9477, 0.9146, 0.8557], ["N", 0.3315, 0.7371, 0.7997], ["O", 0.7329, 0.7926, 0.703], ["O", 0.1027, 0.5005, 0.816], ["Al", 0.1808, 0.5768, 0.7776], ["O", 0.8955, 0.7754, 0.796], ["N", 0.2761, 0.8397, 0.905], ["N", 0.4445, 0.6522, 0.6915], ["N", 0.8336, 0.1732, 0.6475], ["Al", 0.9431, 0.1981, 0.8854], ["O", 0.3306, 0.7026, 0.8552], ["Al", 0.456, 0.9157, 0.7825], ["Al", 0.4869, 0.8206, 0.6654], ["Al", 0.3383, 0.4621, 0.6756], ["O", 0.498, 0.4791, 0.9624], ["N", 0.3162, 0.1242, 0.8646], ["N", 0.9745, 0.1162, 0.7014], ["N", 0.1719, 0.325, 0.9609], ["O", 0.9021, 0.5938, 0.7004], ["Al", 0.3896, 0.4771, 0.7726], ["O", 0.9711, 0.9872, 0.964], ["Al", 0.4999, 0.0306, 0.7168], ["N", 0.8088, 0.6604, 0.9607], ["Al", 0.2694, 0.4104, 0.8802], ["Al", 0.1978, 0.6874, 0.8304], ["Al", 0.516, 0.2599, 0.7794], ["O", 0.8388, 0.4844, 0.7993], ["Al", 0.1261, 0.0836, 0.8528], ["O", 0.8585, 0.2138, 0.7576], ["O", 0.325, 0.6955, 0.6438], ["N", 0.5406, 0.6186, 0.7968], ["Al", 0.4807, 0.3078, 0.6759], ["Al", 0.3353, 0.7093, 0.8943], ["N", 0.0177, 0.8677, 0.7073], ["Al", 0.6592, 0.8877, 0.7264], ["Al", 0.0904, 0.3352, 0.8238], ["N", 0.6588, 0.8382, 0.6495], ["N", 0.1733, 0.8507, 0.6492], ["O", 0.6897, 0.3427, 0.6465], ["Al", 0.5208, 0.8273, 0.9446], ["N", 0.7429, 0.6201, 0.8464], ["O", 0.9853, 0.112, 0.9121], ["N", 0.3318, 0.686, 0.9607], ["Al", 0.6255, 0.6599, 0.6734], ["Al", 0.1995, 0.9837, 0.7815], ["O", 0.3627, 0.1837, 0.9613], ["N", 0.0071, 0.5254, 0.7574], ["Al", 0.5184, 0.157, 0.9446], ["Al", 0.5535, 0.5103, 0.8288], ["Al", 0.7458, 0.4478, 0.8334], ["O", 0.3998, 0.9001, 0.6869], ["N", 0.3953, 0.0572, 0.7912], ["Al", 0.1669, 0.8455, 0.7237], ["O", 0.297, 0.5524, 0.7515], ["Al", 0.8057, 0.0641, 0.7815], ["Al", 0.8262, 0.0097, 0.669], ["O", 0.8545, 0.1768, 0.9644], ["N", 0.4842, 0.9817, 0.9605], ["Al", 0.1324, 0.1768, 0.6735], ["N", 0.1396, 0.0923, 0.755], ["Al", 0.8234, 0.8215, 0.9431], ["N", 0.1806, 0.681, 0.7071], ["N", 0.3076, 0.2892, 0.6952], ["Al", 0.9304, 0.7659, 0.8337], ["O", 0.2297, 0.3583, 0.7961], ["O", 0.778, 0.7955, 0.907], ["N", 0.7663, 0.6193, 0.7507], ["Al", 0.8328, 0.7022, 0.7147], ["Al", 0.6368, 0.9872, 0.8427], ["Al", 0.1185, 0.172, 0.7879], ["N", 0.1635, 0.3496, 0.6517], ["Al", 0.98, 0.9943, 0.73], ["Al", 0.3655, 0.0119, 0.6612], ["O", 0.486, 0.5059, 0.6467], ["Al", 0.2825, 0.8346, 0.9443], ["Al", 0.1697, 0.6855, 0.665], ["O", 0.537, 0.1771, 0.689], ["Al", 0.9316, 0.6478, 0.774], ["Al", 0.668, 0.496, 0.9424], ["Al", 0.3526, 0.6929, 0.7225], ["N", 0.0069, 0.5236, 0.6478], ["Al", 0.3364, 0.3321, 0.9452], ["Al", 0.8313, 0.3654, 0.768], ["O", 0.6234, 0.8156, 0.847], ["O", 0.1528, 0.0643, 0.813], ["O", 0.6737, 0.838, 0.9639], ["O", 0.7681, 0.101, 0.8683], ["N", 0.6893, 0.0434, 0.7012], ["N", 0.8305, 0.6829, 0.6496], ["Al", 0.0016, 0.1563, 0.9479], ["O", 0.4113, 0.5068, 0.8511], ["Al", 0.4278, 0.1351, 0.8307]]}, "structure_after_r2scan": {"lattice_angstrom": [[9.228, 5.328, 0.0], [-9.228, 5.328, 0.0], [0.0, 0.0, 45.002]], "sites_fractional": [["Si", 0.9997, 0.5068, 0.6094], ["Si", 0.1662, 0.8378, 0.6094], ["Si", 0.0002, 0.0039, 0.6105], ["Si", 0.1661, 0.3369, 0.6115], ["Si", 0.3302, 0.6723, 0.6068], ["Si", 0.3368, 0.1687, 0.6104], ["Si", 0.4966, 0.5019, 0.6089], ["Si", 0.6645, 0.8342, 0.6106], ["Si", 0.5051, 0.0058, 0.6052], ["Si", 0.6706, 0.3358, 0.6082], ["Si", 0.83, 0.6702, 0.6109], ["Si", 0.8334, 0.1671, 0.6087], ["C", 0.1646, 0.6708, 0.5943], ["C", 0.3336, 0.0016, 0.5945], ["C", 0.1684, 0.1709, 0.5966], ["C", 0.3309, 0.5028, 0.5958], ["C", 0.5006, 0.8354, 0.5943], ["C", 0.502, 0.3371, 0.5958], ["C", 0.664, 0.6679, 0.5958], ["C", 0.8323, 0.9999, 0.5955], ["C", 0.6704, 0.1716, 0.5934], ["C", 0.833, 0.5049, 0.5953], ["C", 0.9987, 0.836, 0.5959], ["C", 0.0008, 0.337, 0.5958], ["Si", 0.1658, 0.6674, 0.5527], ["Si", 0.3325, 0.9998, 0.5528], ["Si", 0.1667, 0.1675, 0.554], ["Si", 0.3323, 0.4997, 0.5533], ["Si", 0.5005, 0.8333, 0.5526], ["Si", 0.5004, 0.334, 0.5534], ["Si", 0.6665, 0.6669, 0.5535], ["Si", 0.8331, 0.9995, 0.5535], ["Si", 0.668, 0.1681, 0.5522], ["Si", 0.8332, 0.5011, 0.5533], ["Si", 0.9995, 0.8336, 0.5536], ["Si", 0.0004, 0.3338, 0.5536], ["C", 0.1667, 0.5, 0.5391], ["C", 0.3333, 0.8333, 0.5391], ["C", 0.1667, 1.0, 0.5391], ["C", 0.3333, 0.3333, 0.5391], ["C", 0.5, 0.6667, 0.5391], ["C", 0.5, 0.1667, 0.5391], ["C", 0.6667, 0.5, 0.5391], ["C", 0.8333, 0.8333, 0.5391], ["C", 0.6667, 1.0, 0.5391], ["C", 0.8333, 0.3333, 0.5391], ["C", 0.0, 0.6667, 0.5391], ["C", 0.0, 0.1667, 0.5391], ["Si", 0.1667, 0.5, 0.4971], ["Si", 0.3333, 0.8333, 0.4971], ["Si", 0.1667, 1.0, 0.4971], ["Si", 0.3333, 0.3333, 0.4971], ["Si", 0.5, 0.6667, 0.4971], ["Si", 0.5, 0.1667, 0.4971], ["Si", 0.6667, 0.5, 0.4971], ["Si", 0.8333, 0.8333, 0.4971], ["Si", 0.6667, 1.0, 0.4971], ["Si", 0.8333, 0.3333, 0.4971], ["Si", 0.0, 0.6667, 0.4971], ["Si", 0.0, 0.1667, 0.4971], ["C", 0.1667, 0.6667, 0.483], ["C", 0.3333, 0.0, 0.483], ["C", 0.1667, 0.1667, 0.483], ["C", 0.3333, 0.5, 0.483], ["C", 0.5, 0.8333, 0.483], ["C", 0.5, 0.3333, 0.483], ["C", 0.6667, 0.6667, 0.483], ["C", 0.8333, 0.0, 0.483], ["C", 0.6667, 0.1667, 0.483], ["C", 0.8333, 0.5, 0.483], ["C", 0.0, 0.8333, 0.483], ["C", 0.0, 0.3333, 0.483], ["Si", 0.1667, 0.6667, 0.4411], ["Si", 0.3333, 0.0, 0.4411], ["Si", 0.1667, 0.1667, 0.4411], ["Si", 0.3333, 0.5, 0.4411], ["Si", 0.5, 0.8333, 0.4411], ["Si", 0.5, 0.3333, 0.4411], ["Si", 0.6667, 0.6667, 0.4411], ["Si", 0.8333, 0.0, 0.4411], ["Si", 0.6667, 0.1667, 0.4411], ["Si", 0.8333, 0.5, 0.4411], ["Si", 0.0, 0.8333, 0.4411], ["Si", 0.0, 0.3333, 0.4411], ["C", 1.0, 0.5, 0.4272], ["C", 0.1667, 0.8333, 0.4272], ["C", 0.0, 0.0, 0.4272], ["C", 0.1667, 0.3333, 0.4272], ["C", 0.3333, 0.6667, 0.4272], ["C", 0.3333, 0.1667, 0.4272], ["C", 0.5, 0.5, 0.4272], ["C", 0.6667, 0.8333, 0.4272], ["C", 0.5, 1.0, 0.4272], ["C", 0.6667, 0.3333, 0.4272], ["C", 0.8333, 0.6667, 0.4272], ["C", 0.8333, 0.1667, 0.4272], ["Si", 1.0, 0.5, 0.3852], ["Si", 0.1667, 0.8333, 0.3852], ["Si", 0.0, 0.0, 0.3852], ["Si", 0.1667, 0.3333, 0.3852], ["Si", 0.3333, 0.6667, 0.3852], ["Si", 0.3333, 0.1667, 0.3852], ["Si", 0.5, 0.5, 0.3852], ["Si", 0.6667, 0.8333, 0.3852], ["Si", 0.5, 1.0, 0.3852], ["Si", 0.6667, 0.3333, 0.3852], ["Si", 0.8333, 0.6667, 0.3852], ["Si", 0.8333, 0.1667, 0.3852], ["C", 0.1667, 0.6667, 0.3711], ["C", 0.3333, 0.0, 0.3711], ["C", 0.1667, 0.1667, 0.3711], ["C", 0.3333, 0.5, 0.3711], ["C", 0.5, 0.8333, 0.3711], ["C", 0.5, 0.3333, 0.3711], ["C", 0.6667, 0.6667, 0.3711], ["C", 0.8333, 0.0, 0.3711], ["C", 0.6667, 0.1667, 0.3711], ["C", 0.8333, 0.5, 0.3711], ["C", 0.0, 0.8333, 0.3711], ["C", 0.0, 0.3333, 0.3711], ["H", 0.1667, 0.6667, 0.3474], ["H", 0.3333, 0.0, 0.3474], ["H", 0.1667, 0.1667, 0.3474], ["H", 0.3333, 0.5, 0.3474], ["H", 0.5, 0.8333, 0.3474], ["H", 0.5, 0.3333, 0.3474], ["H", 0.6667, 0.6667, 0.3474], ["H", 0.8333, 0.0, 0.3474], ["H", 0.6667, 0.1667, 0.3474], ["H", 0.8333, 0.5, 0.3474], ["H", 0.0, 0.8333, 0.3474], ["H", 0.0, 0.3333, 0.3474], ["Si", 0.0048, 0.499, 0.9981], ["Si", 0.1619, 0.8315, 0.001], ["Si", 0.9957, 0.9908, 0.0012], ["Si", 0.1671, 0.3297, 0.9999], ["Si", 0.3313, 0.6681, 0.999], ["Si", 0.3378, 0.1639, 0.9996], ["Si", 0.5004, 0.4969, 0.0001], ["Si", 0.6672, 0.8304, 0.0012], ["Si", 0.4969, 0.9925, 0.9991], ["Si", 0.672, 0.3315, 0.9992], ["Si", 0.8301, 0.6604, 0.9979], ["Si", 0.8363, 0.1649, 0.0017], ["C", 0.1662, 0.6659, 0.0141], ["C", 0.334, 0.9984, 0.014], ["C", 0.1673, 0.1612, 0.0127], ["C", 0.3335, 0.4989, 0.0128], ["C", 0.5006, 0.8303, 0.0139], ["C", 0.5028, 0.3314, 0.0136], ["C", 0.6651, 0.6632, 0.0139], ["C", 0.833, 0.9973, 0.0148], ["C", 0.6662, 0.1621, 0.0131], ["C", 0.8359, 0.4978, 0.0129], ["C", 0.9946, 0.8272, 0.0144], ["C", 0.0024, 0.3314, 0.0146], ["Si", 0.1661, 0.6659, 0.0557], ["Si", 0.3338, 0.0002, 0.0559], ["Si", 0.1669, 0.1654, 0.0556], ["Si", 0.3333, 0.5002, 0.0555], ["Si", 0.4997, 0.8327, 0.0559], ["Si", 0.5009, 0.3331, 0.0558], ["Si", 0.6661, 0.6656, 0.0558], ["Si", 0.8331, 0.9995, 0.0565], ["Si", 0.6664, 0.1659, 0.0556], ["Si", 0.8341, 0.4999, 0.0552], ["Si", 0.9984, 0.8316, 0.056], ["Si", 0.0007, 0.3336, 0.056], ["C", 0.1667, 0.5, 0.0698], ["C", 0.3333, 0.8333, 0.0698], ["C", 0.1667, 1.0, 0.0698], ["C", 0.3333, 0.3333, 0.0698], ["C", 0.5, 0.6667, 0.0698], ["C", 0.5, 0.1667, 0.0698], ["C", 0.6667, 0.5, 0.0698], ["C", 0.8333, 0.8333, 0.0698], ["C", 0.6667, 1.0, 0.0698], ["C", 0.8333, 0.3333, 0.0698], ["C", 0.0, 0.6667, 0.0698], ["C", 0.0, 0.1667, 0.0698], ["Si", 0.1667, 0.5, 0.1119], ["Si", 0.3333, 0.8333, 0.1119], ["Si", 0.1667, 1.0, 0.1119], ["Si", 0.3333, 0.3333, 0.1119], ["Si", 0.5, 0.6667, 0.1119], ["Si", 0.5, 0.1667, 0.1119], ["Si", 0.6667, 0.5, 0.1119], ["Si", 0.8333, 0.8333, 0.1119], ["Si", 0.6667, 1.0, 0.1119], ["Si", 0.8333, 0.3333, 0.1119], ["Si", 0.0, 0.6667, 0.1119], ["Si", 0.0, 0.1667, 0.1119], ["C", 0.1667, 0.6667, 0.1259], ["C", 0.3333, 0.0, 0.1259], ["C", 0.1667, 0.1667, 0.1259], ["C", 0.3333, 0.5, 0.1259], ["C", 0.5, 0.8333, 0.1259], ["C", 0.5, 0.3333, 0.1259], ["C", 0.6667, 0.6667, 0.1259], ["C", 0.8333, 0.0, 0.1259], ["C", 0.6667, 0.1667, 0.1259], ["C", 0.8333, 0.5, 0.1259], ["C", 0.0, 0.8333, 0.1259], ["C", 0.0, 0.3333, 0.1259], ["Si", 0.1667, 0.6667, 0.1679], ["Si", 0.3333, 0.0, 0.1679], ["Si", 0.1667, 0.1667, 0.1679], ["Si", 0.3333, 0.5, 0.1679], ["Si", 0.5, 0.8333, 0.1679], ["Si", 0.5, 0.3333, 0.1679], ["Si", 0.6667, 0.6667, 0.1679], ["Si", 0.8333, 0.0, 0.1679], ["Si", 0.6667, 0.1667, 0.1679], ["Si", 0.8333, 0.5, 0.1679], ["Si", 0.0, 0.8333, 0.1679], ["Si", 0.0, 0.3333, 0.1679], ["C", 1.0, 0.5, 0.1817], ["C", 0.1667, 0.8333, 0.1817], ["C", 0.0, 0.0, 0.1817], ["C", 0.1667, 0.3333, 0.1817], ["C", 0.3333, 0.6667, 0.1817], ["C", 0.3333, 0.1667, 0.1817], ["C", 0.5, 0.5, 0.1817], ["C", 0.6667, 0.8333, 0.1817], ["C", 0.5, 1.0, 0.1817], ["C", 0.6667, 0.3333, 0.1817], ["C", 0.8333, 0.6667, 0.1817], ["C", 0.8333, 0.1667, 0.1817], ["Si", 1.0, 0.5, 0.2238], ["Si", 0.1667, 0.8333, 0.2238], ["Si", 0.0, 0.0, 0.2238], ["Si", 0.1667, 0.3333, 0.2238], ["Si", 0.3333, 0.6667, 0.2238], ["Si", 0.3333, 0.1667, 0.2238], ["Si", 0.5, 0.5, 0.2238], ["Si", 0.6667, 0.8333, 0.2238], ["Si", 0.5, 1.0, 0.2238], ["Si", 0.6667, 0.3333, 0.2238], ["Si", 0.8333, 0.6667, 0.2238], ["Si", 0.8333, 0.1667, 0.2238], ["C", 0.1667, 0.6667, 0.2378], ["C", 0.3333, 0.0, 0.2378], ["C", 0.1667, 0.1667, 0.2378], ["C", 0.3333, 0.5, 0.2378], ["C", 0.5, 0.8333, 0.2378], ["C", 0.5, 0.3333, 0.2378], ["C", 0.6667, 0.6667, 0.2378], ["C", 0.8333, 0.0, 0.2378], ["C", 0.6667, 0.1667, 0.2378], ["C", 0.8333, 0.5, 0.2378], ["C", 0.0, 0.8333, 0.2378], ["C", 0.0, 0.3333, 0.2378], ["H", 0.1667, 0.6667, 0.2616], ["H", 0.3333, 0.0, 0.2616], ["H", 0.1667, 0.1667, 0.2616], ["H", 0.3333, 0.5, 0.2616], ["H", 0.5, 0.8333, 0.2616], ["H", 0.5, 0.3333, 0.2616], ["H", 0.6667, 0.6667, 0.2616], ["H", 0.8333, 0.0, 0.2616], ["H", 0.6667, 0.1667, 0.2616], ["H", 0.8333, 0.5, 0.2616], ["H", 0.0, 0.8333, 0.2616], ["H", 0.0, 0.3333, 0.2616], ["O", 0.5926, 0.4279, 0.9083], ["O", 0.3225, 0.0205, 0.7243], ["N", 0.6782, 0.3259, 0.9597], ["O", 0.8564, 0.2739, 0.9096], ["Al", 0.8644, 0.1804, 0.7174], ["Al", 0.8521, 0.3316, 0.9458], ["Al", 0.7025, 0.2088, 0.8852], ["Al", 0.9873, 0.3441, 0.6621], ["O", 0.0833, 0.7435, 0.8329], ["N", 0.3527, 0.1626, 0.6475], ["N", 0.4837, 0.8645, 0.7423], ["Al", 0.6234, 0.4253, 0.7341], ["Al", 0.6736, 0.1577, 0.6671], ["N", 0.922, 0.3461, 0.6986], ["O", 0.7668, 0.3342, 0.8581], ["Al", 0.7254, 0.7188, 0.7769], ["Al", 0.0064, 0.5173, 0.7176], ["Al", 0.4538, 0.2686, 0.8914], ["N", 0.2276, 0.5077, 0.9051], ["N", 0.0138, 0.4842, 0.9605], ["O", 0.1566, 0.843, 0.9656], ["O", 0.9587, 0.1531, 0.8042], ["N", 0.4363, 0.3397, 0.7542], ["Al", 0.0003, 0.8414, 0.6647], ["O", 0.3167, 0.2998, 0.9066], ["Al", 0.8032, 0.5004, 0.668], ["N", 0.1006, 0.2463, 0.8596], ["N", 0.5253, 0.1481, 0.9044], ["N", 0.7935, 0.9068, 0.7565], ["Al", 0.1811, 0.503, 0.9432], ["Al", 0.7485, 0.7665, 0.8693], ["O", 0.514, 0.7935, 0.9077], ["O", 0.6389, 0.9912, 0.8023], ["O", 0.4902, 0.0128, 0.8505], ["N", 0.5406, 0.3196, 0.8195], ["O", 0.1138, 0.8009, 0.7631], ["Al", 0.2991, 0.1883, 0.731], ["N", 0.995, 0.0019, 0.6493], ["N", 0.6268, 0.4708, 0.6919], ["Al", 0.4457, 0.6697, 0.8279], ["O", 0.5225, 0.0203, 0.6416], ["N", 0.6502, 0.2782, 0.7506], ["Al", 0.3735, 0.9893, 0.8837], ["O", 0.9432, 0.9003, 0.8555], ["N", 0.3283, 0.7232, 0.7994], ["O", 0.7282, 0.7768, 0.7028], ["O", 0.1003, 0.4872, 0.8163], ["Al", 0.1767, 0.5624, 0.7782], ["O", 0.891, 0.7615, 0.796], ["N", 0.272, 0.8278, 0.9049], ["N", 0.4388, 0.6364, 0.6921], ["N", 0.8329, 0.1665, 0.6471], ["Al", 0.9385, 0.185, 0.8855], ["O", 0.3293, 0.6918, 0.8552], ["Al", 0.4527, 0.9027, 0.7825], ["Al", 0.4809, 0.7962, 0.667], ["Al", 0.3343, 0.45, 0.6756], ["O", 0.4961, 0.4761, 0.9625], ["N", 0.3123, 0.1116, 0.8646], ["N", 0.9679, 0.1001, 0.701], ["N", 0.1712, 0.3209, 0.9608], ["O", 0.9002, 0.5815, 0.7006], ["Al", 0.3855, 0.4631, 0.7726], ["O", 0.9699, 0.9828, 0.9641], ["Al", 0.4985, 0.0191, 0.7163], ["N", 0.8077, 0.657, 0.9605], ["Al", 0.2653, 0.3986, 0.8803], ["Al", 0.1959, 0.6747, 0.8305], ["Al", 0.5128, 0.2469, 0.779], ["O", 0.8327, 0.4677, 0.7991], ["Al", 0.1216, 0.0699, 0.8531], ["O", 0.8527, 0.1985, 0.7571], ["O", 0.3228, 0.6902, 0.6436], ["N", 0.5364, 0.6051, 0.7966], ["Al", 0.475, 0.2951, 0.6764], ["Al", 0.3344, 0.7, 0.8943], ["N", 0.0147, 0.857, 0.7071], ["Al", 0.6583, 0.8775, 0.7261], ["Al", 0.0869, 0.3215, 0.8238], ["N", 0.6545, 0.8297, 0.6494], ["N", 0.1704, 0.8437, 0.6491], ["O", 0.6889, 0.332, 0.6456], ["Al", 0.5191, 0.8239, 0.9445], ["N", 0.7381, 0.606, 0.8461], ["O", 0.9787, 0.0992, 0.9125], ["N", 0.3305, 0.6823, 0.9605], ["Al", 0.6291, 0.6469, 0.6724], ["Al", 0.1956, 0.97, 0.7822], ["O", 0.3627, 0.1814, 0.9614], ["N", 0.0049, 0.515, 0.758], ["Al", 0.5173, 0.1533, 0.9447], ["Al", 0.5485, 0.4965, 0.8287], ["Al", 0.7397, 0.4336, 0.833], ["O", 0.4025, 0.8901, 0.6852], ["N", 0.3921, 0.0445, 0.791], ["Al", 0.1639, 0.8364, 0.724], ["O", 0.2922, 0.539, 0.7516], ["Al", 0.8018, 0.0508, 0.7813], ["Al", 0.8233, 0.001, 0.669], ["O", 0.8541, 0.1732, 0.9644], ["N", 0.4822, 0.9773, 0.9603], ["Al", 0.126, 0.1672, 0.6735], ["N", 0.137, 0.0789, 0.7549], ["Al", 0.8217, 0.8173, 0.9428], ["N", 0.1819, 0.6771, 0.7074], ["N", 0.3012, 0.2771, 0.6952], ["Al", 0.926, 0.7511, 0.8337], ["O", 0.2257, 0.3444, 0.7959], ["O", 0.7736, 0.7812, 0.9069], ["N", 0.7631, 0.6061, 0.7506], ["Al", 0.8318, 0.6906, 0.7149], ["Al", 0.632, 0.9738, 0.8429], ["Al", 0.1145, 0.1581, 0.7879], ["N", 0.161, 0.3416, 0.6513], ["Al", 0.9765, 0.9827, 0.7301], ["Al", 0.3616, 0.0046, 0.6619], ["O", 0.4837, 0.5014, 0.6463], ["Al", 0.2803, 0.8285, 0.9442], ["Al", 0.1665, 0.6783, 0.6653], ["O", 0.5294, 0.1632, 0.6882], ["Al", 0.9283, 0.6342, 0.7745], ["Al", 0.6667, 0.4931, 0.9425], ["Al", 0.3494, 0.6803, 0.7232], ["N", 0.0016, 0.5165, 0.6478], ["Al", 0.3367, 0.329, 0.9447], ["Al", 0.828, 0.352, 0.7675], ["O", 0.6205, 0.8029, 0.8468], ["O", 0.1488, 0.0516, 0.8132], ["O", 0.6726, 0.8354, 0.9637], ["O", 0.7638, 0.0893, 0.8683], ["N", 0.6864, 0.0333, 0.7], ["N", 0.8251, 0.6723, 0.6498], ["Al", 0.0007, 0.1514, 0.9479], ["O", 0.4055, 0.4924, 0.8508], ["Al", 0.4234, 0.1223, 0.8307]]}, "definitions": "The barrier for holes is the channel's valence edge less the insulator's, and that for electrons is the insulator's conduction edge less the channel's. By our own rule, the glass's valence edge passes over one filled level for every 20 anions, which in oxides usually puts it 0.2 to 0.7 eV under the highest, and with nitrogen can put it further. Its conduction edge passes over up to as many empty levels that are spread over fewer than ten atoms.", "run_times": ["r²SCAN and HSE06 on the channel's crystal (8 atoms): 8 s on 16 vCPUs (Intel Xeon).", "melt, quench and vibrations of the glass with PET-MAD, 6 runs (132 atoms): 2,852 to 2,933 s each on 4 vCPUs (AMD EPYC).", "r²SCAN relaxation of the glass in the DFT code, 6 runs (132 atoms): 133 to 817 s each on 16 vCPUs (AMD EPYC, Intel Xeon).", "levels of the glass in the DFT code, once with HSE06 and twice with dielectric-dependent PBE0, 6 runs (132 atoms): 118 to 254 s each on 16 vCPUs (AMD EPYC, Intel Xeon).", "melt and quench of the insulator on the channel with PET-MAD, 10 runs (303 atoms): 832 to 2,089 s each on 16 vCPUs (AMD EPYC, Intel Xeon).", "r²SCAN relaxation of the stack in the DFT code, 10 runs (399 atoms): 154 to 648 s each on 16 vCPUs (AMD EPYC, Intel Xeon)."]}